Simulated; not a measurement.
{"formula": "Cu3NbSe3S", "space_group": "R3m", "property": "relaxed structure and formation energy", "method": {"name": "r²SCAN", "program": "dft", "known_error": "On compounds other than oxides and halides in our tests, it missed measured formation enthalpies by 0.06 eV per atom and volumes by 1.6% on average. Its competing phases and elements may have used any of our builds. Put on one zero, their energies agreed within 0.13 meV per atom in nine of ten, but about one magnetic run in fifty ended in another state."}, "notes": ["A learned potential took the relaxation's first steps, and DFT finished it. No distortion of lower symmetry was looked for, except any that an order of spins or orbitals brings, so the crystal may be unstable against one.", "The hull is built from a list of measured and predicted phases of these elements, in the same method. Most of those were relaxed by a learned potential and then loosely by DFT, which in a few left the potential's cell as it was.", "In our tests the cohesive energies of 22 transition metals missed by 0.4 eV per atom on average, and a compound carries its elements' errors in proportion.", "The formation energy is relative to fcc Cu, bcc Nb, trigonal Se and orthorhombic S₈.", "Our list of phases has no other structure of this formula, so none was compared.", "r²SCAN puts Cu's and Ag's filled d levels too high, so such a compound's gap is typically 0.6 to 1.1 eV too narrow, and can close."], "structure": {"cell": {"a": 7.883, "c": 9.884}, "sites": [["Cu", "9b", 0.1635, 0.8365, 0], ["Nb", "3a", 0, 0, 0.1702], ["Se", "9b", 0.1693, 0.8307, 0.2502], ["S", "3a", 0, 0, 0.9359]], "relaxed_in": "r²SCAN", "before_relaxation": {"source": "a calculated one from the Open Quantum Materials Database", "space_group": "R3m", "cell": {"a": 7.932, "c": 9.894}, "sites": [["Cu", "9b", 0.1633, 0.8367, 0], ["Nb", "3a", 0, 0, 0.1707], ["Se", "9b", 0.1695, 0.8305, 0.2514], ["S", "3a", 0, 0, 0.9347]]}}, "values": {"formation_energy_eV_per_atom": -0.637, "energy_above_hull_meV_per_atom": 0, "cohesive_energy_eV_per_atom": 4.22, "band_gap_eV": 1.57, "gap_is_direct": false, "least_direct_gap_eV": 2.03, "density_g_per_cm3": 5.17, "volume_Å3_per_atom": 22.16, "magnetic_order": "none", "dimensions_of_bonding": 3, "is_polar": true, "nearest_neighbours_Å": {"Cu–S": 2.32, "Nb–S": 2.32, "Nb–Se": 2.44}, "neighbours": {"Cu": "1 S at 2.32 Å, 3 Se (2 at 2.46 and 1 at 2.47 Å) and 2 Nb at 2.80 and 2.82 Å [CuSSe₃ tetrahedron]", "Nb": "1 S at 2.32 Å, 3 Se at 2.44 Å and 6 Cu (3 at 2.80 and 3 at 2.82 Å) [NbSSe₃ tetrahedron]", "Se": "1 Nb at 2.44 Å and 3 Cu (2 at 2.46 and 1 at 2.47 Å)", "S": "1 Nb at 2.32 Å and 3 Cu at 2.32 Å"}, "shortest_distances_of_other_pairs_Å": {"Cu–Cu": 3.87}, "lowest_mixture_of_other_formulas": [{"formula": "Cu3NbSe4", "space_group": "P-43m", "share_of_atoms": 0.5, "formation_energy_eV_per_atom": -0.609, "structure_is_from": "the Materials Project"}, {"formula": "Cu3NbSe2S2", "space_group": "Cmm2", "share_of_atoms": 0.5, "formation_energy_eV_per_atom": -0.665, "structure_is_from": "the Materials Project"}], "energy_above_that_mixture_meV_per_atom": -1}, "notes_on_the_results": {"notes": ["Through its 3 Se and 1 S, Cu shares edges with 2 Nb, and corners with 8 Cu (Cu–S/Se–Cu 109 to 113°). Through its 3 Se and 1 S, Nb shares edges with 6 Cu.", "The relaxed crystal is itself among the listed phases, one from OQMD.", "No moments survive from a start with parallel spins.", "The band gap is indirect, from the zone-boundary point k = (0, 0, 1.5) to the zone-boundary point k = (0.5, 0, 0.5). The least direct gap lies at the zone-boundary point k = (0.5, 0, 0.5). Here k is in the reciprocal axes of the conventional cell."]}, "run_times": {"relaxation_and_ground_state": ["The learned potential PET-MAD, first guess at the structure, which DFT may not use (8 atoms): 13 s on 4 vCPUs (Intel Xeon).", "r²SCAN single point, 2 runs (8 atoms): 15 s (256 k-points) and 17 s (54 k-points, spin-polarised) on 4 vCPUs (AMD EPYC).", "r²SCAN relaxation (8 atoms, 54 k-points, 5 steps): 15 s on 4 vCPUs (AMD EPYC).", "r²SCAN single point with band energies, 3 runs (8 atoms, 54 k-points): from 10 s (bands at 19 k-points) to 20 s (bands at 69 k-points) on 4 vCPUs (AMD EPYC), summing to 42 s.", "Together these used 6.8 vCPU-minutes."]}}